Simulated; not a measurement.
{"subject": "Segregation of Ti to the coincidence interface of Cu(111) with Ta-terminated rock-salt TaN(111)", "series": ["Guests at the coincidence interface of Cu(111) with Ta-terminated rock-salt TaN(111), in which the guest changes", "Ti at the interfaces of Cu (fcc), in which the other material or the faces that meet changes"], "method": "Plane-wave PAW r²SCAN, at a cutoff of 510 eV, with no spin–orbit coupling, zero-point energy or entropy. The periodic cell has 154 sites and one guest for every 0.72 nm² of the interface, 9.1 Å from its images. Its size is fixed, and its second interface, whose atoms are held, is 14.6 Å away across the Cu. The learned potential PET-MAD proposed forms at the interface from 41 starts. r²SCAN relaxed 7 of those forms, mostly the likeliest to be lowest. The perfect crystal, in a cell of 108 sites, was searched likewise. The starts had the guest both on sites and in holes, and an atom that it replaces goes to the perfect crystal. A guest beside a vacancy wasn't tried, and a large one may lie lower there. Nor was it tried on the sites of the TaN or inside that, where it may lie lower. Relaxations ran to 0.015 eV/Å, looser than the program's default, on 6 k-points with a Gaussian smearing of 0.25 eV. Each energy is a single point on 33 k-points, at a smearing of 0.15 eV, with a search for lower electronic states, extrapolated to no smearing. In those the program solves a few k-points and interpolates to the rest, which isn't its default, and the search's trials take a coarser mesh. The other cells' meshes are about as dense. The other methods are such single points on r²SCAN's lowest structures, scaled to their own volume of Cu: PBEsol (480 eV, lengths × 0.9964) and RPBE (480 eV, lengths × 1.0269). Neighbours are an element's atoms up to 1.25 times as far as its nearest. A segregation energy is a form's energy less that of the guest's lowest form in the perfect crystal, so a negative one means that the interface binds it. Whether the guest would dissolve or precipitate isn't tested.", "known_errors": "In our tests on 6 cases at interfaces, twice the area moved the lowest segregation energy by 0.04 eV on average (8% of the mean size, and at most 0.11 eV), and the change in the work of separation by 0.07 eV on average (8% of the mean size, and at most 0.18 eV). Harder searches on other potentials found a form over 0.05 eV lower, in the bulk or at the interface, in none of 20 random cases, and on the faces in 4 of 20. None of those tests had a compound wire or SiO2. ", "lab_check": "Too few measurements could be compared to pass or fail our segregation energies at interfaces. Against the only one, a loosely measured enthalpy at Al's interface with Al₂O₃, r²SCAN bound the guest too weakly, by 57% of the measured size.", "clean_interface": {"method": "r²SCAN", "surface_cells_of_wire_and_partner": [13, 9], "angle_between_their_shortest_lattice_vectors_deg": 13.9, "wire_strain_percent": 0, "partner_principal_strains_percent": [-2.3, -2.3], "wire_thickness_A": 14.6, "partner_thickness_A": 10.1, "wire_atoms_in_a_full_layer": 13, "wire_atoms_added_at_the_interface": 0, "wires_outer_layers": [{"atoms": 13, "spacing_from_the_partners_first_layer_A": 2.23}], "pairs_across_the_interface": {"Cu-N": {"shortest_A": 3.46}, "Cu-Ta": {"shortest_A": 2.46, "within_3.62_A": {"pairs_per_nm2": 52.8, "mean_A": 2.85}}}, "work_of_separation_J_m2": 4.08, "work_of_parting_one_layer_within_the_wire_J_m2": 2.9, "partner": "Every layer of it has distorted, by 0.15 to 0.3 Å.", "found_by": "learned potentials' searches over translations and the number of the wire's atoms, with the lowest forms relaxed in r²SCAN. The orientation and termination were chosen, and the interface was kept sharp."}, "in_the_perfect_crystal": [{"form": "in place of Cu", "r²SCAN": {"site_without_the_guest": {"neighbours": "12 Cu at a mean 2.53 Å", "Voronoi_volume_A3": 11.4}, "guest_to_neighbours_A": {"Cu": [2.57, 2.57, 2.57, 2.57, 2.57, 2.57, 2.57, 2.57, 2.57, 2.57, 2.57, 2.57]}, "guest_Voronoi_volume_A3": 12.0, "largest_move_of_the_host_A": 0.04, "guest_Bader_charge_e": 1.39, "guest_Hirshfeld_moment_muB": 0.0}, "PBEsol": {"guest_Hirshfeld_moment_muB": 0.0}, "RPBE": {"guest_Hirshfeld_moment_muB": 0.0}}], "at_the_interface": [{"form": "in place of Cu, 1.2 Å from the plane", "such_places_per_nm2": 1.39, "r²SCAN": {"site_without_the_guest": {"neighbours": "9 Cu at a mean 2.56 Å and 3 Ta at a mean 2.90 Å", "Voronoi_volume_A3": 12.6}, "guest_to_neighbours_A": {"Cu": [2.49, 2.49, 2.53, 2.55, 2.56, 2.57, 2.58, 2.72, 2.87], "Ta": [2.67, 3.0, 3.15]}, "guest_Voronoi_volume_A3": 13.3, "largest_move_of_the_host_A": 0.13, "guest_Bader_charge_e": 1.27, "guest_Hirshfeld_moment_muB": 0.0, "segregation_energy_eV": -0.44}, "PBEsol": {"guest_Hirshfeld_moment_muB": 0.0}, "RPBE": {"guest_Hirshfeld_moment_muB": 0.0}}, {"form": "in place of Cu, 1.1 Å from the plane", "such_places_per_nm2": 1.39, "r²SCAN": {"site_without_the_guest": {"neighbours": "9 Cu at a mean 2.57 Å and 3 Ta at a mean 2.89 Å", "Voronoi_volume_A3": 12.7}, "guest_to_neighbours_A": {"Cu": [2.49, 2.5, 2.54, 2.55, 2.56, 2.57, 2.59, 2.71, 2.85], "Ta": [2.67, 3.0, 3.18]}, "guest_Voronoi_volume_A3": 13.3, "largest_move_of_the_host_A": 0.13, "guest_Bader_charge_e": 1.27, "guest_Hirshfeld_moment_muB": 0.0, "segregation_energy_eV": -0.44}}, {"form": "in place of Cu, 1.0 Å from the plane (the roomiest site)", "such_places_per_nm2": 1.39, "r²SCAN": {"site_without_the_guest": {"neighbours": "9 Cu at a mean 2.58 Å and 3 Ta at a mean 2.81 Å", "Voronoi_volume_A3": 12.8}, "guest_to_neighbours_A": {"Cu": [2.46, 2.52, 2.56, 2.57, 2.58, 2.59, 2.6, 2.65, 2.88], "Ta": [2.8, 2.84, 3.09]}, "guest_Voronoi_volume_A3": 13.4, "largest_move_of_the_host_A": 0.16, "guest_Bader_charge_e": 1.29, "guest_Hirshfeld_moment_muB": 0.0, "segregation_energy_eV": -0.39}}, {"form": "in place of Cu, 1.1 Å from the plane", "such_places_per_nm2": 1.39, "r²SCAN": {"site_without_the_guest": {"neighbours": "9 Cu at a mean 2.56 Å and 2 Ta at a mean 2.77 Å", "Voronoi_volume_A3": 12.7}, "guest_to_neighbours_A": {"Cu": [2.49, 2.51, 2.52, 2.53, 2.55, 2.56, 2.57, 2.72, 2.91], "Ta": [2.67, 3.01, 3.21]}, "guest_Voronoi_volume_A3": 13.3, "largest_move_of_the_host_A": 0.12, "guest_Bader_charge_e": 1.26, "guest_Hirshfeld_moment_muB": 0.0, "segregation_energy_eV": -0.33}}, {"form": "in place of Cu, 1.0 Å from the plane", "such_places_per_nm2": 1.39, "r²SCAN": {"site_without_the_guest": {"neighbours": "9 Cu at a mean 2.58 Å and 3 Ta at a mean 2.82 Å", "Voronoi_volume_A3": 12.7}, "guest_to_neighbours_A": {"Cu": [2.46, 2.52, 2.55, 2.57, 2.59, 2.6, 2.6, 2.64, 2.86], "Ta": [2.81, 2.82, 3.12]}, "guest_Voronoi_volume_A3": 13.4, "largest_move_of_the_host_A": 0.21, "guest_Bader_charge_e": 1.28, "guest_Hirshfeld_moment_muB": 0.0, "segregation_energy_eV": -0.31}}, {"form": "in place of Cu, 3.1 Å from the plane", "such_places_per_nm2": 1.39, "r²SCAN": {"site_without_the_guest": {"neighbours": "12 Cu at a mean 2.55 Å", "Voronoi_volume_A3": 11.7}, "guest_to_neighbours_A": {"Cu": [2.57, 2.57, 2.58, 2.59, 2.59, 2.59, 2.59, 2.59, 2.6, 2.6, 2.6, 2.61]}, "guest_Voronoi_volume_A3": 12.3, "largest_move_of_the_host_A": 0.07, "guest_Bader_charge_e": 1.39, "guest_Hirshfeld_moment_muB": 0.0, "segregation_energy_eV": -0.24}}, {"form": "in place of Cu, 1.2 Å from the plane (the tightest site)", "such_places_per_nm2": 1.39, "r²SCAN": {"site_without_the_guest": {"neighbours": "9 Cu at a mean 2.43 Å and 1 Ta at a mean 2.46 Å", "Voronoi_volume_A3": 11.0}, "guest_off_that_site_A": 0.77, "guest_to_neighbours_A": {"Cu": [2.49, 2.49, 2.49, 2.52, 2.53, 2.59, 2.65, 2.68, 2.71], "Ta": [2.59]}, "guest_Voronoi_volume_A3": 13.2, "largest_move_of_the_host_A": 0.78, "guest_Bader_charge_e": 1.24, "guest_Hirshfeld_moment_muB": 0.0, "segregation_energy_eV": 0.03}}], "lowest_form": {"segregation_energy_eV": {"r²SCAN": -0.44, "PBEsol": -0.36, "RPBE": -0.44}, "agreement": "The methods agree on the sign. In r²SCAN, PBEsol and RPBE the interface binds the guest. They span 0.08 eV, or 18% of the largest."}, "cohesion": {"method": "The cell is parted between its two materials by 13 Å of vacuum, with a dipole correction, and relaxed. The change in the work of separation is the guest's energy on the faces less that in its lowest form at the interface (Rice and Wang's measure), so a positive one strengthens it and a negative one embrittles it. This is ideal brittle parting, with no plasticity, and it matters only as far as the guest gathers there. r²SCAN relaxed 6 of the potential's forms on the faces. The two materials stay joined at the cell's second interface.", "lab_check": "This sort missed its lab check, of the sign of a guest's effect on adhesion. With the guest in the lowest form that counted on either face, r²SCAN (in some cases r²SCAN+rVV10) had the right sign in 12 of 13 cases where it lowers a measured adhesion, and in 6 of 11 where it raises one (3 of 11 before we found values on oxides' faces unsound, and stopped counting them). With the guest kept on the wire's face those were 9 of 13 and 9 of 11. Most of the measurements are loose, and a bare face can be far more reactive than a real one.", "doubts": ["Some of these results are doubtful; see the notes after them."], "with_the_guest_on_the_face_of_the_wire": {"form": "in place of Cu, 1.9 Å beneath the outermost plane of the face of Cu", "r²SCAN": {"site_without_the_guest": {"neighbours": "12 Cu at a mean 2.52 Å", "Voronoi_volume_A3": 11.3}, "guest_to_neighbours_A": {"Cu": [2.53, 2.53, 2.53, 2.56, 2.56, 2.56, 2.57, 2.57, 2.57, 2.63, 2.63, 2.64]}, "guest_Voronoi_volume_A3": 12.0, "largest_move_of_the_host_A": 0.14, "guest_Bader_charge_e": 1.39, "guest_Hirshfeld_moment_muB": 0.0, "change_in_work_function_eV": -0.03, "segregation_energy_eV": -0.19}, "PBEsol": {"guest_Hirshfeld_moment_muB": 0.0}, "RPBE": {"guest_Hirshfeld_moment_muB": 0.0}, "change_in_work_of_separation_eV_per_guest": {"r²SCAN": 0.25, "PBEsol": 0.19, "RPBE": 0.25}}, "with_the_guest_on_the_face_of_the_other_material": {"form": "added, 2.0 Å beyond the outermost plane of the face of TaN", "r²SCAN": {"guest_to_neighbours_A": {"Ta": [2.7, 2.7, 2.78]}, "largest_move_of_the_host_A": 0.06, "guest_Bader_charge_e": 0.45, "guest_Hirshfeld_moment_muB": 1.66, "change_in_work_function_eV": -1.44}, "PBEsol": {"guest_Hirshfeld_moment_muB": 1.47}, "RPBE": {"guest_Hirshfeld_moment_muB": 1.57}}, "notes_on_the_results": {"doubts": ["The clean Cu parts more easily within itself, so this isn't where the joint would break, and its own atoms may also gain by staying on the other face."]}}, "structure": {"about": "The lowest form at the interface, relaxed in r²SCAN, in Å, from the guest outwards. The interface is normal to z.", "cell": [[8.849, 2.19, 0.0], [-6.321, 6.569, 0.0], [-0.134, -0.083, 24.787]], "atoms": "Ti 0.00 0.00 0.00; Cu 0.93 -2.30 0.09; Cu -2.48 0.28 -0.02; Cu 2.51 0.27 0.15; Cu -1.52 -2.01 -0.40; Cu 1.00 2.35 0.15; Cu 1.10 1.02 -2.08; Cu -0.20 -1.25 -2.25; Ta -0.67 1.04 2.37; Cu -1.41 1.02 -2.09; Cu -1.41 2.50 0.15; Ta 1.50 -1.15 2.33; Ta -1.46 -1.87 2.07; Cu 2.24 -1.20 -1.95; Cu -2.77 -1.15 -2.21; Ta 2.28 1.71 2.42; Cu -0.21 3.20 -1.97; N 0.91 0.40 3.73; Cu 3.40 -1.95 0.14; N -1.93 -0.29 3.54; Cu 1.01 -3.47 -2.03; Cu 3.56 1.02 -2.03; Cu -3.90 -1.63 0.06; Cu -0.60 -4.21 0.03; N 0.15 -2.40 3.52; Ta -3.61 0.31 2.25; Cu 1.07 -0.45 -4.16; Cu -1.54 -3.46 -2.23; Cu 2.30 3.16 -2.04; Cu -1.48 -0.45 -4.19; Cu -0.20 1.74 -4.13; Ta 0.15 3.85 2.30; Cu -3.92 2.30 0.13; Cu -3.99 0.97 -2.00; Cu -2.75 3.18 -1.96; N -1.13 2.71 3.75; Ta -2.74 3.21 2.35; Ta 4.39 -0.53 2.31; Cu -0.21 -2.70 -4.20; Ta -0.39 -0.87 4.98; Cu 2.32 1.73 -4.18; N 3.11 -1.74 3.73; Cu -2.76 1.74 -4.09; Cu 4.76 -1.14 -2.04; N 1.93 3.56 3.49; Ta 0.71 2.27 4.80; Cu 2.31 -2.65 -4.05; Cu -5.35 0.38 0.15; Cu 3.55 -0.45 -4.11; Ta 2.76 0.11 4.80; N 4.11 1.26 3.51; Cu -2.78 -2.66 -4.18; Ta -2.46 1.34 4.98; N -4.02 1.96 3.60; Cu 1.05 3.87 -4.18; Cu -4.04 -0.45 -4.17; Ta -3.16 -1.51 4.92; Ta 1.71 -3.02 4.97; Cu 5.82 -1.73 0.05; N -0.62 1.04 6.04; Ta -1.12 -3.61 4.91; Cu -0.21 0.28 -6.21; N 1.50 -1.18 6.05; Ta -5.63 2.49 2.25; Cu 1.07 -1.92 -6.18; Cu 2.32 0.27 -6.24; Cu -1.48 -1.92 -6.21; Cu -2.75 0.29 -6.19; Cu -1.48 2.47 -6.15; Cu 1.05 2.45 -6.25; Cu 4.84 -2.66 -4.05; N 2.21 1.65 6.29; Cu -5.27 1.71 -4.11; N -1.64 -2.07 6.45; N 6.18 -0.89 3.42; Ta 4.94 -2.03 4.93; Ta -5.33 0.72 4.91; N 0.19 3.76 6.26; N -2.74 3.22 5.97; Cu 3.58 -1.92 -6.14; N -3.76 0.11 6.36; Ta 0.82 0.31 7.48; N 4.23 -0.45 6.26; Ta -1.90 -0.21 7.49; Cu -4.01 2.46 -6.16; Ta 0.20 -2.39 7.49; Cu 4.82 0.27 -6.21; Ta -1.28 2.57 7.48; Cu -5.27 0.28 -6.25; Ta 3.02 -1.88 7.48; Cu -0.18 -1.19 -8.22; Cu -1.48 1.04 -8.23; Cu 1.06 1.00 -8.33; Ta 1.72 3.31 7.68; Ta 3.85 1.11 7.67; Cu 2.35 -1.19 -8.26; Ta -3.99 2.00 7.44; Cu -2.76 -1.16 -8.23; Cu -0.23 3.17 -8.27; Cu 6.09 -1.94 -6.19; Cu 1.08 -3.38 -8.24; N -5.87 2.31 6.38; N -0.41 -0.86 8.94; Cu -1.49 -3.40 -8.22; N 0.41 2.04 8.81; Cu 3.58 1.01 -8.33; N 2.54 -0.17 8.81; Cu 2.31 3.19 -8.34; Cu -2.74 3.20 -8.23; Cu -4.01 1.03 -8.28; N -2.48 1.31 8.89; Cu -6.53 2.43 -6.22; N -3.21 -1.54 8.78; N 1.71 -3.00 8.89; N -1.16 -3.64 8.78; Ta 5.88 -1.14 7.49; Cu 4.82 -1.20 -8.24; Ta -0.76 0.91 10.16; N -5.31 0.74 8.75; Cu -1.43 -0.41 -10.19; Ta 1.33 -1.26 10.17; N 4.71 -2.31 8.91; Ta 2.20 1.63 10.02; Cu 1.14 -0.53 -10.32; Cu -0.21 -2.69 -10.19; Cu -0.21 1.69 -10.41; Ta -1.66 -2.09 10.27; Ta 0.15 3.80 10.13; Cu 2.32 1.73 -10.43; Cu -2.71 1.77 -10.34; Ta -3.78 0.10 10.15; Cu -2.78 -2.62 -10.21; Ta -2.89 3.06 10.05; Cu 2.35 -2.68 -10.33; Ta 4.28 -0.56 10.11; Cu 3.63 -0.44 -10.42; Cu 0.95 3.89 -10.34; Cu -3.98 -0.35 -10.35; Cu 4.81 -2.64 -10.34; Cu -5.31 1.77 -10.41; Ta -5.83 2.30 10.15; Cu -1.46 -1.88 -12.04; Cu -0.07 -0.09 12.39; Cu 2.35 0.19 12.25; Cu 0.86 2.24 12.25; Cu -1.51 2.54 12.28; Cu 0.96 -2.31 -12.38; Cu -2.48 0.32 12.38; Cu 3.29 -2.01 12.27; Cu -4.00 -1.63 12.35; Cu -0.74 -4.25 12.38; Cu -4.04 2.24 12.29; Cu -5.48 0.33 12.27; Cu 5.70 -1.71 12.37"}, "run_times": ["relaxations with the learned potential PET-MAD, which propose the guest's sites, 3 runs (108 to 154 atoms): 96 to 306 s each on 16 vCPUs (AMD EPYC, Intel Xeon).", "r²SCAN relaxation, 3 runs (108 to 109 atoms): 95 to 318 s each on 8 vCPUs (AMD EPYC).", "r²SCAN relaxation, in which at least one calculation stopped for want of memory, 2 runs: 222 to 324 s each on 8 vCPUs (AMD EPYC).", "r²SCAN relaxation, 2 runs (108 to 154 atoms): 14 to 34 s each on one H200.", "r²SCAN single point, with a search for lower electronic states, in the DFT code, 3 runs (108 to 154 atoms): 36 to 99 s each on one H200.", "r²SCAN single point, with a search for lower electronic states, in the DFT code (108 atoms): 718 s on 16 vCPUs (AMD EPYC).", "PBEsol stresses of the perfect crystal, for its lattice, in the DFT code (1 atoms): 4 s on 16 vCPUs (AMD EPYC).", "PBEsol single point, with a search for lower electronic states, in the DFT code, 2 runs (108 to 154 atoms): 439 to 705 s each on 16 vCPUs (AMD EPYC).", "PBEsol single point, with a search for lower electronic states, in the DFT code, 2 runs (108 to 154 atoms): 22 to 44 s each on one H200.", "RPBE stresses of the perfect crystal, for its lattice, in the DFT code (1 atoms): 5 s on 16 vCPUs (AMD EPYC).", "RPBE single point, with a search for lower electronic states, in the DFT code, 2 runs (108 to 154 atoms): 525 to 667 s each on 16 vCPUs (AMD EPYC).", "RPBE single point, with a search for lower electronic states, in the DFT code, 5 runs (108 to 155 atoms): 30 to 70 s each on one H100.", "r²SCAN relaxation (154 atoms): 307 s on 16 vCPUs (AMD EPYC).", "r²SCAN relaxation, in which at least one calculation stopped for want of memory, 12 runs: 681 to 3,318 s each on 16 vCPUs (AMD EPYC, AMD EPYC 9755, Intel Xeon, Intel Xeon 6975P-C).", "r²SCAN relaxation, 15 runs (154 to 155 atoms): 27 to 97 s each on one H100.", "r²SCAN relaxation (154 atoms): 566 s on 32 vCPUs (AMD EPYC).", "r²SCAN single point, with a search for lower electronic states, in the DFT code, 11 runs (154 to 155 atoms): 47 to 116 s each on one H100.", "PBEsol single point, with a search for lower electronic states, in the DFT code, 4 runs (154 to 155 atoms): 40 to 53 s each on one H100.", "RPBE single point, with a search for lower electronic states, in the DFT code (154 atoms): 50 s on one H200."]}